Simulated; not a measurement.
{"formula": "LiGaCl4", "space_group": "P2_1/c", "property": "lattice thermal conductivity", "of": {"temperature_K": 600}, "method": {"name": "the phonons' Boltzmann equation with three-phonon, four-phonon and isotope scattering, and wave-like tunnelling between branches, on forces from r²SCAN", "program": "The DFT code, phono3py 4.13 and FourPhonon 1.3, with our own scripts for the force constants", "known_error": "In our tests near 300 K, some in PBEsol, crystals that were too anharmonic for this method or had imaginary modes came out at 0.3 to 4 times the measured value."}, "notes": ["The crystal is taken as perfectly ordered, and any mixing of its elements on one kind of site, as in a solid solution, would usually lower the conductivity, and greatly if their masses differ widely.", "An element's sites are numbered in the order in which the structure lists them.", "Wavevectors q are in the reciprocal axes of the conventional cell.", "The remaining notes are on the crystal's structure and ground state.", "The gap of a halide in r²SCAN is typically 25 to 35% too narrow, by our tests."], "caution": "Some of these results are doubtful; see the notes after them.", "structure": {"cell": {"a": 7.026, "b": 6.546, "c": 12.919, "beta": 92.95}, "sites": [["Li", "4e", 0.1488, 0.019, 0.3683], ["Ga", "4e", 0.2987, 0.1734, 0.6021], ["Cl", "4e", 0.0699, 0.1894, 0.1903], ["Cl", "4e", 0.1871, 0.6358, 0.0674], ["Cl", "4e", 0.3096, 0.1819, 0.9509], ["Cl", "4e", 0.432, 0.6767, 0.8086]], "relaxed_in": "r²SCAN", "starting_structure": "a calculated one from the Materials Project"}, "values": {"conductivity_W_per_m_K": null}, "ground_state": {"method": "r²SCAN", "program": "dft", "energy_above_hull_meV_per_atom": 0, "magnetic_order": "none"}, "notes_on_the_results": {"notes": ["The conductivity isn't settled, since in displacements as large as thermal motion's at 600 K the cubic forces are 31.7% of the harmonic ones, and we trust force constants of the lattice at rest only up to 30%. The fitted force constants give no imaginary phonon.", "Its phonons' widths are on average 46.4% of their frequencies, counting none as over 100%, where we trust this perturbation theory only up to 8%. Without four-phonon scattering, whose calculated rates are unsure once they are so high, the mean width would be 19.4%. The solution itself came to 0.37 W/(m K), as a mean over directions. That and the figures below may be far off, and count as no values. In our tests, crystals that were too anharmonic mostly came out at 0.4 to 0.9 times their measured conductivities, but CuI at 4 times. The force constants were fitted to the forces in 70 randomly displaced supercells, with Born charges found by perturbation theory with r²SCAN.", "By direction, the solution came to 0.42 W/(m K) along a, 0.31 along b and 0.38 along c.", "The heat capacity is 1.64 MJ/(m³ K). In displacements as large as classical thermal motion's, the cubic forces are 32% of the harmonic ones. The strongest bonds set that figure, which says little of a loosely held atom. Over all the modes, most of which carry little heat, the phonons' widths are on average 46.4% of their frequencies, and would be 19.4% without four-phonon scattering. Four-phonon collisions make 42% of the scattering of those that carry the heat.", "Half of the heat is carried by phonons below 26 cm⁻¹, and nine tenths below 80, in a spectrum that reaches 415 and whose widest gap runs from 293 to 336. Half is carried by free paths of over 1.8 nm, in modes that hold 0.66% of the heat capacity. Half is carried by phonons that are faster than 1.5 km/s, and half by those that live longer than 1.2 ps. These medians follow whichever modes still carry the heat, so more scattering can raise them.", "By frequency, in steps of 50 cm⁻¹ from zero, the shares of the heat are 84, 7, 2, 1, 1 and 1%, with 5% above 300. By branch, counted from the lowest at each wavevector, the first 6 carry 25, 23, 23, 5, 5 and 2%, and the other 66 together 17%.", "These are the 8 modes with the largest shares of the heat on this mesh of 245 wavevectors, each with its number of equivalent wavevectors, its frequency, speed and lifetime, and their joint share: branch 3 at q = (1/7, 0, 0), ×2, 24 cm⁻¹, 3.3 km/s, 2.4 ps, 4.2%; branch 3 at q = (1/7, 1/7, 0), ×4, 27 cm⁻¹, 2.6 km/s, 1.8 ps, 3.5%; branch 3 at q = (0, 1/7, 0), ×2, 16 cm⁻¹, 2.0 km/s, 3.4 ps, 2.5%; branch 2 at q = (0, 0, 1/5), ×2, 9 cm⁻¹, 1.8 km/s, 6.6 ps, 2.4%; branch 3 at q = (0, 0, 1/5), ×2, 15 cm⁻¹, 2.8 km/s, 2.8 ps, 2.3%; branch 2 at q = (0, 1/7, 1/5), ×4, 14 cm⁻¹, 1.6 km/s, 3.2 ps, 2.2%; branch 3 at q = (1/7, 0, 1/5), ×2, 29 cm⁻¹, 3.1 km/s, 1.8 ps, 2.1%; branch 1 at q = (0, 1/7, 1/5), ×4, 12 cm⁻¹, 1.4 km/s, 3.6 ps, 1.9%. The modes nearest Γ also stand for the longer waves that the mesh misses, so their shares, and those of the lowest frequencies, depend on the mesh. The four-phonon rates are sampled at random, so the lifetime and share of a mode that is scattered mostly that way can be far off.", "It would be 16% higher without four-phonon scattering, the same with one isotope of each element, and the same by relaxation times, which treat every collision as resisting the flow. Tunnelling between modes gives 81% of it, or 0.30 W/(m K), which is left out of the shares of the heat above. Our own correction for the longest sound waves, which phono3py's mesh samples poorly, gives 3% of the conductivity. In grains of 100 nm, whose walls scatter every phonon, it is 0.36 W/(m K), or 97% as much. That includes 0.30 W/(m K) of tunnelling, which was calculated again with the walls' scattering added to the modes' widths. Of the heat in those grains, tunnelling aside, half is carried below 26 cm⁻¹ and nine tenths below 84, and the lowest three branches carry 70%. With tunnelling, the conductivity within such a grain is 0.41 W/(m K) along a, 0.31 along b and 0.37 along c. Tunnelling isn't calculated again for the mean values without four-phonon scattering and with one isotope of each element, but is held at 0.30 W/(m K).", "By the fitted force constants, the lowest optical mode at Γ is 30 cm⁻¹, with 79% of its kinetic energy on Cl (37% on Cl1 and 20% on Cl4) and 20% on Ga; and the lowest mode of the waves that double the cell, at q = (0, 0, 1/2), is 19 cm⁻¹, moving the atoms mostly along b, with 66% of its kinetic energy on Cl (20% on Cl1 and 16% on Cl4) and 31% on Ga. Under 40 cm⁻¹ the fit can be off by tens of cm⁻¹, and can hide a weak instability. A mode can be low because its atoms are heavy, so these shares needn't show which atom is held most loosely.", "At 600 K its phonons are strongly damped. Heat then also shifts their frequencies, which is left out, and can change the value by a third or more.", "A separate calculation of its harmonic spectrum, by frozen waves, found no imaginary mode at its own wavevectors."]}, "run_times": {"this_property": ["Drawing of randomly displaced supercells: 2 s on 4 vCPUs (AMD EPYC).", "r²SCAN single point, 74 runs: from 5 s (72 atoms, 2 k-points) to 28 s (120 atoms, 6 k-points) on 16 vCPUs (AMD EPYC), summing to 15 min.", "r²SCAN DFPT permittivity and Born charges with their ground state (24 atoms, 18 k-points, further k-points of its own for the field's response): 21 s on 16 vCPUs (AMD EPYC).", "phono3py and FourPhonon, phonon Boltzmann transport with three-phonon scattering and randomly sampled four-phonon processes, after a fit of force constants to given forces (24 atoms, 245 three-phonon q-points): 7.4 min on 16 vCPUs (AMD EPYC).", "Together these used 6.1 vCPU-hours."]}}